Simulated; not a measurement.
{"material": "Cmcm ZrSi₂(021) on Pm-3m SrTl(110)", "family": "joints between two conductors", "design": {"substrate": "SrTl", "film": "ZrSi2", "fit": 1}, "method": "One abrupt interface between two stoichiometric slabs in vacuum, at 0 K, with the film strained to the substrate. Indices are on the axes of each space group's standard setting. Each crystal was relaxed beforehand in r²SCAN+rVV10 in VASP. The learned potential PET-MAD ranked its faces and endings, and with D3 chose the arrangement, and but for magnetic metals and some other magnets set the film's thinning and inner displacements and each slab's far face, which DFT holds as they are. r²SCAN+rVV10 in our DFT code (PAW, 480 eV, dipole correction) relaxed up to 6 Å on each side of the interface, and the same atoms of each slab alone, for up to three pairs of endings. The values are those of the pair with the highest work of separation less the cost of its two cuts, which is the potential's less what the bare slabs gain in DFT.", "check_against_measurements": {"summary": "The works were compared with published values for 30 pairs. The 6 pairs of solid elements, whose values rest on estimated surface energies, were 0.27 J/m² off (root mean square), but the 24 of a metal on a carbide, nitride or boride, mostly measured as liquid drops and then raised by 28% (the median by which the solid metals' calculated surface energies exceed their liquids' measured surface tensions), were 1.3 J/m² too high on average, and their differences hardly beat predicting none (1.15 against 1.26 J/m²). The work functions of 41 faces, nearly all of elements, were 0.31 eV off, and 0.11 eV too low on average. Works between other compounds, and the distance, are unchecked. About a fifth of the library was added after this comparison: most of its magnets, ordered alloys and semimetals, every crystal of over 24 atoms, and those with Pr, Nd or a noble gas.", "properties": {"work of separation": {"bar": "missed, with an error in a change of 1.18 J/m², against a bar of 0.45 and 1.44 for predicting no change", "least_change_taken_as_resolved": "1.45 J/m²"}, "contact potential": {"bar": "missed, with an error in a change of 0.41 eV, against a bar of 0.30 and 0.82 for predicting no change", "least_change_taken_as_resolved": "0.45 eV"}}}, "warnings": ["Nothing tests whether the two crystals would react, or whether this interface could be grown. Other faces, endings or oxygen contents can give very different values."], "substrate": {"formula": "SrTl", "space_group": "Pm-3m", "lattice_lengths_A": [4.033, 4.033, 4.033], "face": "(110)", "cells_in_the_ending": 1, "outer_planes_before_relaxing": "SrTl, SrTl at 2.9 Å", "bare_work_function_eV": 3.14}, "film": {"formula": "ZrSi2", "space_group": "Cmcm", "lattice_lengths_A": [3.682, 14.811, 3.664], "face": "(021)", "cells_in_the_ending": 1, "outer_planes_before_relaxing": "Si, Si at 0.3 Å, Zr₂ at 1.2 Å, Si at 2.0 Å", "note": "The lattice lengths are the unstrained crystal's, and the bare levels the strained film's.", "bare_work_function_eV": 4.9}, "fit": "3 cells of ZrSi₂(021) on 4 of SrTl(110), with [3-12] along [1-12], in 92.0 Å² and 112 atoms; the film is strained by +3.3% and −2.4% in the plane and −0.5% along its normal", "values": {"work_of_separation_J_per_m2": 1.63, "shortest_distance_across_A": 2.6, "contact_potential_eV": 1.76}, "standard_errors": {}, "definitions": {"work_of_separation_J_per_m2": "The energy to part the interface into two relaxed slabs, with the film still strained.", "shortest_distance_across_A": "The shortest distance between an atom of the substrate and one of the film.", "contact_potential_eV": "The film's work function less the substrate's, on the bare faces that join."}, "search": ["the learned potential PET-MAD, with D3's dispersion, relaxed 32 placings, and has a work of separation of 1.75 J/m² for this one", "SrTl ends, before relaxing and in one cell of its face, in SrTl, SrTl at 2.9 Å", "ZrSi₂ ends, before relaxing and in one cell of its face, in Si, Si at 0.3 Å, Zr₂ at 1.2 Å, Si at 2.0 Å"], "other_endings": [], "bonding": "shortest distance across 2.60 Å (Si–Tl, the film's atom first); contacts within 1.17 times their covalent radii and 0.7 Å of both atoms' shortest: Si–Tl 7.6 per nm² at 2.60–2.97 Å, Si–Sr 6.5 per nm² at 2.94–3.34 Å, Zr–Tl 2.2 per nm² at 3.46–3.57 Å, Zr–Sr 2.2 per nm² at 3.56 Å", "structure": {"cell_A": [[8.066, 5.704, 0.0], [-8.066, 5.704, 0.0], [0.0, 0.0, 40.32]], "symbols": "Sr Tl Sr Tl Sr Tl Sr Tl Sr Tl Sr Tl Sr Tl Sr Tl Sr Tl Sr Tl Sr Tl Sr Tl Sr Tl Sr Tl Sr Tl Sr Tl Sr Tl Sr Tl Sr Tl Sr Tl Si Si Zr Zr Si Si Si Si Zr Zr Si Si Si Si Zr Zr Si Si Si Si Zr Zr Si Si Si Si Zr Zr Si Si Si Si Zr Zr Si Si Si Si Zr Zr Si Si Si Si Zr Zr Si Si Si Si Zr Zr Si Si Si Si Zr Zr Si Si Si Si Zr Zr Si Si Si Si Zr Zr Si Si", "substrate_atoms": 40, "positions_from_the_learned_potential_A": [[-4.03, 5.71, 7.32], [-2.02, 8.57, 7.53], [4.03, 2.85, 10.31], [-2.01, 5.71, 10.14], [-4.03, 5.7, 13.11], [-2.02, 8.56, 13.11], [3.92, 2.85, 16.01], [-2.16, 5.75, 15.96], [-4.12, 5.13, 19.1], [-2.65, 8.55, 18.82], [-0.0, 0.01, 7.32], [2.01, 2.87, 7.53], [-0.0, 2.85, 10.31], [-6.05, 5.71, 10.14], [0.0, 0.0, 13.11], [2.02, 2.85, 13.11], [-0.01, 2.85, 15.9], [-5.93, 5.66, 15.87], [-7.94, 5.74, 18.58], [2.1, 2.85, 19.05], [-0.0, 5.71, 7.32], [2.01, 8.57, 7.53], [-0.0, 8.56, 10.31], [2.02, 5.71, 10.14], [0.0, 5.7, 13.11], [2.02, 8.56, 13.11], [-0.03, 8.55, 15.97], [2.14, 5.74, 15.87], [0.13, 5.66, 18.57], [1.32, 8.55, 19.15], [4.03, 5.71, 7.32], [-2.02, 2.87, 7.53], [4.03, 8.56, 10.31], [6.05, 5.71, 10.14], [4.03, 5.7, 13.11], [-2.02, 2.85, 13.11], [-4.0, 2.85, 15.91], [5.91, 5.66, 15.96], [3.95, 6.27, 19.09], [-1.61, 2.85, 18.91], [3.66, 4.76, 33.0], [-0.07, 4.76, 32.5], [-2.7, 8.56, 31.95], [1.93, 2.86, 31.76], [-0.79, 2.86, 31.08], [3.86, 4.76, 30.68], [1.66, 4.76, 29.79], [-1.64, 8.56, 29.35], [3.74, 2.86, 28.69], [0.24, 2.86, 28.42], [5.61, 4.76, 27.77], [2.29, 4.76, 27.42], [0.1, 4.76, 26.48], [-3.22, 8.56, 26.13], [2.15, 2.86, 25.45], [-1.34, 10.45, 25.2], [4.04, 4.75, 24.54], [0.71, 4.74, 24.11], [-1.43, 8.56, 23.22], [3.17, 2.86, 22.79], [0.45, 2.86, 22.12], [5.13, 4.68, 22.0], [2.43, 4.71, 21.28], [-1.35, 4.79, 20.93], [-4.41, 6.66, 33.0], [-0.07, 0.96, 32.5], [-2.7, 4.76, 31.95], [-6.14, 4.76, 31.76], [-0.79, 10.46, 31.08], [-4.21, 6.66, 30.68], [-6.41, 6.66, 29.79], [-1.64, 4.76, 29.35], [-4.32, 4.76, 28.69], [0.24, 10.46, 28.42], [-2.45, 6.66, 27.77], [-5.78, 6.66, 27.42], [0.1, 0.96, 26.48], [-3.22, 4.76, 26.13], [-5.92, 4.78, 25.45], [-1.34, 6.67, 25.2], [-4.03, 6.68, 24.54], [0.71, 0.98, 24.11], [-1.51, 4.79, 23.26], [-4.81, 4.8, 22.84], [0.54, 10.48, 22.17], [-2.93, 6.74, 22.0], [-5.64, 6.72, 21.28], [6.71, 6.62, 20.93], [3.66, 8.56, 33.0], [-0.07, 8.56, 32.5], [5.36, 6.66, 31.95], [1.93, 6.66, 31.76], [-0.79, 6.66, 31.08], [3.86, 8.56, 30.68], [1.66, 8.56, 29.79], [6.42, 6.66, 29.35], [3.74, 6.66, 28.69], [0.24, 6.66, 28.42], [-2.45, 2.86, 27.77], [2.29, 8.56, 27.42], [0.1, 8.56, 26.48], [4.84, 6.66, 26.13], [2.15, 6.65, 25.45], [-1.35, 2.86, 25.19], [-4.05, 2.86, 24.55], [0.75, 8.56, 24.13], [6.55, 6.63, 23.26], [3.25, 6.61, 22.84], [0.54, 6.64, 22.17], [-2.93, 2.86, 22.05], [2.54, 8.56, 21.46], [-1.0, 8.56, 20.86]], "relaxed_positions_A": [[-4.03, 5.71, 7.32], [-2.02, 8.57, 7.53], [4.03, 2.85, 10.31], [-2.01, 5.71, 10.14], [-4.03, 5.7, 13.11], [-2.02, 8.56, 13.11], [3.94, 2.85, 15.98], [-2.1, 5.76, 15.89], [-4.08, 5.16, 19.06], [-2.62, 8.56, 18.77], [-0.0, 0.01, 7.32], [2.01, 2.87, 7.53], [-0.0, 2.85, 10.31], [-6.05, 5.71, 10.14], [0.0, 0.0, 13.11], [2.02, 2.85, 13.11], [0.01, 2.85, 15.89], [-5.96, 5.68, 15.82], [-7.91, 5.76, 18.58], [2.19, 2.85, 19.01], [-0.0, 5.71, 7.32], [2.01, 8.57, 7.53], [-0.0, 8.56, 10.31], [2.02, 5.71, 10.14], [0.0, 5.7, 13.11], [2.02, 8.56, 13.11], [-0.01, 8.56, 15.98], [2.1, 5.73, 15.82], [0.16, 5.65, 18.58], [1.3, 8.56, 19.21], [4.03, 5.71, 7.32], [-2.02, 2.87, 7.53], [4.03, 8.56, 10.31], [6.05, 5.71, 10.14], [4.03, 5.7, 13.11], [-2.02, 2.85, 13.11], [-4.0, 2.85, 15.88], [5.96, 5.65, 15.89], [3.98, 6.25, 19.06], [-1.56, 2.86, 18.93], [3.64, 4.76, 33.04], [-0.09, 4.76, 32.54], [-2.72, 8.56, 31.99], [1.91, 2.85, 31.8], [-0.81, 2.86, 31.12], [3.84, 4.76, 30.72], [1.64, 4.76, 29.82], [-1.66, 8.56, 29.39], [3.73, 2.86, 28.73], [0.22, 2.86, 28.46], [5.6, 4.76, 27.8], [2.27, 4.76, 27.45], [0.09, 4.76, 26.52], [-3.24, 8.56, 26.17], [2.12, 2.86, 25.48], [-1.35, 10.45, 25.22], [4.02, 4.74, 24.56], [0.7, 4.74, 24.14], [-1.44, 8.56, 23.24], [3.16, 2.86, 22.78], [0.44, 2.86, 22.13], [5.14, 4.69, 22.04], [2.42, 4.73, 21.3], [-1.35, 4.77, 20.94], [-4.43, 6.66, 33.04], [-0.09, 0.95, 32.54], [-2.72, 4.76, 31.99], [-6.15, 4.75, 31.8], [-0.81, 10.46, 31.12], [-4.22, 6.66, 30.72], [-6.43, 6.66, 29.82], [-1.66, 4.76, 29.39], [-4.34, 4.76, 28.73], [0.22, 10.46, 28.46], [-2.47, 6.66, 27.8], [-5.8, 6.66, 27.45], [0.09, 0.96, 26.52], [-3.24, 4.76, 26.17], [-5.95, 4.77, 25.49], [-1.35, 6.67, 25.22], [-4.05, 6.67, 24.56], [0.7, 0.97, 24.14], [-1.51, 4.78, 23.28], [-4.84, 4.81, 22.84], [0.52, 10.47, 22.21], [-2.93, 6.72, 22.04], [-5.64, 6.69, 21.3], [6.72, 6.64, 20.94], [3.64, 8.56, 33.04], [-0.09, 8.56, 32.54], [5.34, 6.66, 31.99], [1.91, 6.66, 31.8], [-0.81, 6.66, 31.12], [3.84, 8.56, 30.72], [1.64, 8.56, 29.82], [6.4, 6.66, 29.39], [3.73, 6.66, 28.73], [0.22, 6.66, 28.46], [-2.47, 2.86, 27.8], [2.27, 8.56, 27.45], [0.09, 8.56, 26.52], [4.83, 6.66, 26.17], [2.12, 6.64, 25.49], [-1.37, 2.86, 25.22], [-4.06, 2.86, 24.58], [0.73, 8.56, 24.16], [6.56, 6.64, 23.28], [3.22, 6.6, 22.84], [0.52, 6.65, 22.21], [-2.94, 2.86, 22.11], [2.55, 8.56, 21.49], [-1.02, 8.56, 20.89]], "largest_force_eV_per_A": 0.019}, "run_times": ["structure search with the learned potential PET-MAD and D3 (112 atoms): 188 s on 16 vCPUs (AMD EPYC).", "r²SCAN+rVV10 relaxation of a slab in our DFT code, 3 runs (40 to 112 atoms): 48 to 146 s each on 16 vCPUs (AMD EPYC, Intel Xeon).", "r²SCAN+rVV10 single point of a slab in our DFT code, 3 runs (40 to 112 atoms): 44 to 181 s each on 16 vCPUs (AMD EPYC, Intel Xeon)."]}